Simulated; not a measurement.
{"formula": "SrAg3O4", "space_group": "Pm-3n", "property": "relaxed structure and formation energy", "method": {"name": "r²SCAN", "program": "dft", "known_error": "On oxides and halides in our tests, it missed measured formation enthalpies by 0.07 eV per atom and volumes by 1% on average. Its competing phases and elements may have used any of our builds. Put on one zero, their energies agreed within 0.13 meV per atom in nine of ten, but about one magnetic run in fifty ended in another state."}, "notes": ["A learned potential took the relaxation's first steps, and DFT finished it. No distortion of lower symmetry was looked for, except any that an order of spins or orbitals brings, so the crystal may be unstable against one.", "The hull is built from a list of measured and predicted phases of these elements, in the same method. Most of those were relaxed by a learned potential and then loosely by DFT, which in a few left the potential's cell as it was.", "In our tests the cohesive energies of 22 transition metals missed by 0.4 eV per atom on average, and a compound carries its elements' errors in proportion.", "The states at the Fermi level are averaged over about 0.1 eV.", "The formation energy is relative to fcc Ag, fcc Sr (ferromagnetic in r²SCAN, unlike the real metal; the moments lower that metal by about 8 meV per Sr atom) and O₂ molecules.", "Our list of phases has no other structure of this formula, so none was compared."], "caution": "Some of these results are doubtful; see the notes after them.", "values": {"formation_energy_eV_per_atom": -0.976, "energy_above_hull_meV_per_atom": 0, "cohesive_energy_eV_per_atom": 3.7, "band_gap_eV": 0.0, "states_at_fermi_level_per_eV_per_atom": 0.36, "unenhanced_sommerfeld_coefficient_mJ_per_K2_per_mol_of_atoms": 0.85, "density_g_per_cm3": 7.09, "volume_Å3_per_atom": 13.9, "magnetic_order": "none", "dimensions_of_bonding": 3, "is_polar": false, "nearest_neighbours_Å": {"Ag–O": 2.14, "Sr–O": 2.62}, "neighbours": {"Ag": "4 O at 2.14 Å and 2 Ag at 3.03 Å [AgO₄ square]", "Sr": "8 O at 2.62 Å [SrO₈ cube]", "O": "3 Ag at 2.14 Å and 2 Sr at 2.62 Å"}, "shortest_distances_of_other_pairs_Å": {"Ag–Sr": 3.39}, "lowest_mixture_of_other_formulas": [{"formula": "SrAg2O4", "space_group": "I4_1/a", "share_of_atoms": 0.656, "formation_energy_eV_per_atom": -1.11, "structure_is_by_analogy": true}, {"formula": "SrAg6O4", "space_group": "Pnna", "share_of_atoms": 0.344, "formation_energy_eV_per_atom": -0.707, "structure_is_from": "the Materials Project"}], "energy_above_that_mixture_meV_per_atom": -4}, "structure": {"cell": {"a": 6.059}, "sites": [["Ag", "6c", 0.25, 0, 0.5], ["Sr", "2a", 0, 0, 0], ["O", "8e", 0.25, 0.25, 0.25]], "relaxed_in": "r²SCAN", "before_relaxation": {"source": "a calculated one, made by putting other elements into a structure from the Materials Project or the Crystallography Open Database and relaxing it with the learned potential PET-OMat", "space_group": "Pm-3n", "cell": {"a": 6.124}, "sites": [["Ag", "6c", 0.25, 0, 0.5], ["Sr", "2a", 0, 0, 0], ["O", "8e", 0.25, 0.25, 0.25]]}}, "notes_on_the_results": {"notes": ["Through its 4 O, Ag shares edges with 4 Sr, and corners with 8 Ag (Ag–O–Ag 120°). Through its 8 O, Sr shares edges with 12 Ag, and corners with 8 Sr.", "The relaxed crystal is itself among the listed phases, one from OQMD.", "No lower state came from starting with parallel or opposed spins.", "By the formula's charges, there are holes on its Ag or its anions, which r²SCAN may spread too far. So the real crystal may have moments or a gap, as most other salts with such holes do in our calculations."]}, "run_times": {"relaxation_and_ground_state": ["The learned potential PET-MAD, first guess at the structure, which DFT may not use (16 atoms): 16 s on 4 vCPUs (AMD EPYC).", "r²SCAN single point, 12 runs (16 atoms): from 7 s (5×5×5 k-mesh, light settings) to 40 s (5×5×5 k-mesh, spin-polarised, light settings) on 4 vCPUs (AMD EPYC), summing to 3.0 min.", "r²SCAN single point, 6 runs (32 atoms, spin-polarised, light settings): from 12 s (4×4×4 k-mesh) to 19 s (54 k-points) on 16 vCPUs (AMD EPYC), summing to 96 s.", "r²SCAN relaxation (16 atoms, 256 k-points, 4 steps): 10 s on 16 vCPUs (AMD EPYC).", "r²SCAN single point with band energies, 2 runs (16 atoms, 256 k-points, bands at 72 k-points): 9 to 11 s each on 16 vCPUs (AMD EPYC).", "Together these used 47 vCPU-minutes."]}}